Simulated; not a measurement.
{"formula": "Ca3SiO", "space_group": "Pnma", "property": "pair of antisites", "of": {"defect": "Ca and Si on each other's sites", "charge": 0}, "method": {"name": "r²SCAN supercell, relaxed in a fixed cell", "program": "dft", "known_error": "It wasn't checked against measurement; in seven tests a larger cell changed it by up to 0.34 eV, and may change it by more where the two atoms aren't neighbours or leave their sites."}, "notes": ["Two nearby atoms of unlike elements, from among Ca and Si, were exchanged in a supercell of 80 atoms that repeats every 13.3 Å, and all atoms were relaxed in the fixed cell.", "Only the neutral defect was calculated, though in a crystal with a gap a charged one may cost less.", "An element's sites are numbered in the order in which the structure lists them."], "caution": "The crystal's structure or ground state is in some doubt; see the notes after the results.", "structure": {"cell": {"a": 6.638, "b": 9.396, "c": 6.656}, "sites": [["Ca", "4c", -0.0016, 0.25, 0.035], ["Ca", "8d", 0.2366, 0.5177, 0.2634], ["Si", "4c", 0.0055, 0.25, 0.5009], ["O", "4a", 0, 0, 0]], "relaxed_in": "r²SCAN", "starting_structure": "a measured one from the Crystallography Open Database"}, "values": {"energy_to_exchange_two_nearby_atoms_eV": 8.39}, "ground_state": {"method": "r²SCAN", "program": "dft", "energy_above_hull_meV_per_atom": 0, "magnetic_order": "none"}, "notes_on_the_results": {"notes": ["The cheapest pair that stays exchanged is Ca2–Si (5.87 Å), whose exchange takes 8.39 eV.", "The mean distance to the atoms that were nearest to each site goes from 2.36 to 2.44 Å with Si on Ca2's site (2 O, which end at 1.83 to 3.05 Å) and from 3.25 to 3.50 Å with Ca on Si's site (9 Ca, which end at 3.33 to 3.66 Å). The distances that shorten by 0.4 Å or more, to under 3.6 Å, are 1 O–Si from 2.36 to 1.83 Å, 5 Ca–Si from 3.55 to 3.11 Å, 1 Si–Si from 3.13 to 2.63 Å, 1 Si–Si from 3.34 to 2.71 Å and 1 O–Si from 4.07 to 3.55 Å. Besides, 1 Ca and 1 Si move by 0.7 to 0.8 Å.", "The exchanged atoms' moments: Ca +0.3 μB, against +0.0 on its own site. Each is counted in a sphere whose size follows the atom's shortest bond, so part of a change can come from that. It has a moment of 2.62 μB. This cell's electrons don't divide between the spins in whole numbers, as a lone defect's would, so its moment is unsure. The crystal's gap in r²SCAN is 0.33 eV, and the swap leaves 3.0 electrons in it, about 0.2 eV above the valence band (from 0.0 to 0.8 eV in this cell). Electrons or holes crowd the band of so small a cell, and an estimate of that, 0.11 eV, has been taken off the energy. Even so, the swap's energy can lie 0.5 eV from a lone one's.", "A learned potential (PET-OMat) gave DFT its first guesses, and looked for other minima only for other pairs. Also relaxed: Ca2–Si (5.76 Å), at the same energy; Ca2–Si (5.70 Å), 0.01 eV higher; Ca1–Si (5.62 Å), 0.02 eV higher; Ca2–Si (5.91 Å), 0.04 eV higher; Ca2–Si (5.64 Å), 0.05 eV higher. Ca1–Si (3.10 Å), Ca1–Si (3.28 Å), Ca1–Si (3.37 Å), Ca1–Si (3.56 Å), Ca2–Si (3.13 Å), Ca2–Si (3.28 Å), Ca2–Si (3.34 Å), Ca2–Si (3.55 Å), Ca1–Si (5.90 Å) and Ca2–Si (5.66 Å) don't count, since on relaxing one of the two atoms goes back to its own site, or to another site of its element, or a like atom takes the site that it left. Further pairs were relaxed only with that potential, which can't rule out Ca1–Si (5.77 Å), Ca1–Si (5.74 Å), Ca2–Si (5.79 Å) and Ca2–Si (5.74 Å).", "The remaining notes are on the crystal's structure and ground state.", "In r²SCAN, a gap as narrow as this crystal's is often half the real one, or less."]}, "run_times": {"this_property": ["The learned potential PET-OMat, relaxations of a supercell with an antisite pair, 2 runs (80 atoms): 64 s (8 defect positions) and 1.7 min (12 defect positions) on 16 vCPUs.", "r²SCAN relaxation in a fixed cell, 23 runs (80 atoms, 8 k-points): from 68 s (5 steps) to 9.9 min (spin-polarised, 9 steps) on 16 vCPUs (AMD EPYC), summing to 90 min.", "r²SCAN single point, 39 runs (80 atoms): from 98 s (8 k-points, spin-polarised) to 17 min (3×3×3 k-mesh, spin-polarised) on 16 vCPUs (AMD EPYC), summing to 2.5 h.", "r²SCAN single point, 2 runs (20 atoms): 15 s (32 k-points) and 29 s (108 k-points) on 4 vCPUs (AMD EPYC).", "Together these used 66 vCPU-hours.", "Its runs, timed or not, include those on the perfect crystal."]}}